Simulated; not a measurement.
{"material": "P2₁3 CoSi(110) on Pm-3m PrCd(110)", "family": "joints between two conductors", "design": {"substrate": "PrCd", "film": "CoSi", "fit": 1}, "method": "One abrupt interface between two stoichiometric slabs in vacuum, at 0 K, with the film strained to the substrate. Indices are on the axes of each space group's standard setting. Each crystal was relaxed beforehand in r²SCAN+rVV10 in VASP. The learned potential PET-MAD ranked its faces and endings, and with D3 chose the arrangement, and but for magnetic metals and some other magnets set the film's thinning and inner displacements and each slab's far face, which DFT holds as they are. r²SCAN+rVV10 in our DFT code (PAW, 480 eV, dipole correction) relaxed up to 6 Å on each side of the interface, and the same atoms of each slab alone, for up to three pairs of endings. The values are those of the pair with the highest work of separation less the cost of its two cuts, which is the potential's less what the bare slabs gain in DFT.", "check_against_measurements": {"summary": "The works were compared with published values for 30 pairs. The 6 pairs of solid elements, whose values rest on estimated surface energies, were 0.27 J/m² off (root mean square), but the 24 of a metal on a carbide, nitride or boride, mostly measured as liquid drops and then raised by 28% (the median by which the solid metals' calculated surface energies exceed their liquids' measured surface tensions), were 1.3 J/m² too high on average, and their differences hardly beat predicting none (1.15 against 1.26 J/m²). The work functions of 41 faces, nearly all of elements, were 0.31 eV off, and 0.11 eV too low on average. Works between other compounds, and the distance, are unchecked. About a fifth of the library was added after this comparison: most of its magnets, ordered alloys and semimetals, every crystal of over 24 atoms, and those with Pr, Nd or a noble gas.", "properties": {"work of separation": {"bar": "missed, with an error in a change of 1.18 J/m², against a bar of 0.45 and 1.44 for predicting no change", "least_change_taken_as_resolved": "1.45 J/m²"}, "contact potential": {"bar": "missed, with an error in a change of 0.41 eV, against a bar of 0.30 and 0.82 for predicting no change", "least_change_taken_as_resolved": "0.45 eV"}}}, "warnings": ["The 4f electrons of Pr are held in the core, as for a trivalent atom, by pslibrary's PAW files with an added f projector that was set by agreement with VASP.", "Nothing tests how far the two crystals would react in time, or whether this interface could be grown. Other faces, endings or oxygen contents can give very different values."], "substrate": {"formula": "PrCd", "space_group": "Pm-3m", "lattice_lengths_A": [3.85, 3.85, 3.85], "face": "(110)", "cells_in_the_ending": 1, "outer_planes_before_relaxing": "PrCd, PrCd at 2.7 Å", "on_the_relaxed_bare_face": "each element's outermost atom lies at a depth of 0.0 Å for Cd and 0.0 Å for Pr", "bare_work_function_eV": 3.53}, "film": {"formula": "CoSi", "space_group": "P2_13", "lattice_lengths_A": [4.376, 4.376, 4.376], "face": "(110)", "cells_in_the_ending": 1, "outer_planes_before_relaxing": "Si, CoSi at 0.6 Å, Co₂ at 1.4 Å, CoSi at 2.1 Å", "on_the_relaxed_bare_face": "each element's outermost atom lies at a depth of 0.0 Å for Si and 0.6 Å for Co", "note": "The lattice lengths are the unstrained crystal's, and the bare levels the strained film's.", "bare_work_function_eV": 5.14}, "fit": "3 cells of CoSi(110) on 4 of PrCd(110), with [1-11] along [001], in 83.8 Å² and 136 atoms; the film is strained by +1.6% and +1.6% in the plane and −0.9% along its normal", "values": {"work_of_separation_J_per_m2": 2.63, "shortest_distance_across_A": 2.64, "contact_potential_eV": 1.61}, "standard_errors": {}, "definitions": {"work_of_separation_J_per_m2": "The energy to part the interface into two relaxed slabs, with the film still strained.", "shortest_distance_across_A": "The shortest distance between an atom of the substrate and one of the film.", "contact_potential_eV": "The film's work function less the substrate's, on the bare faces that join."}, "search": ["the learned potential PET-MAD, with D3's dispersion, relaxed 32 placings, and has a work of separation of 2.79 J/m² for this one", "PrCd ends, before relaxing and in one cell of its face, in PrCd, PrCd at 2.7 Å", "CoSi ends, before relaxing and in one cell of its face, in Si, CoSi at 0.6 Å, Co₂ at 1.4 Å, CoSi at 2.1 Å", "CoSi is chiral, and the search may have laid it in either hand", "the potential has no spin, and was given La in place of Pr"], "other_endings": [], "bonding": "shortest distance across 2.64 Å (Si–Cd, the film's atom first); contacts within 1.17 times their covalent radii and 0.7 Å of both atoms' shortest: Si–Cd 4.8 per nm² at 2.64–2.80 Å, Co–Pr 8.4 per nm² at 2.74–3.41 Å, Si–Pr 11.9 per nm² at 2.77–3.57 Å, Co–Cd 4.8 per nm² at 2.79–3.14 Å", "structure": {"cell_A": [[7.699, 0.0, 0.0], [0.0, 10.888, 0.0], [0.0, 0.0, 38.4]], "symbols": "Pr Cd Pr Cd Pr Cd Pr Cd Pr Cd Pr Cd Pr Cd Pr Cd Pr Cd Pr Cd Pr Cd Pr Cd Pr Cd Pr Cd Pr Cd Pr Cd Pr Cd Pr Cd Pr Cd Pr Cd Si Co Si Co Co Co Si Si Si Co Si Co Co Co Si Si Si Co Si Co Co Co Si Si Si Co Si Co Co Co Si Si Si Co Si Co Co Co Si Si Si Co Si Co Co Co Si Si Si Co Si Co Co Co Si Si Si Co Si Co Co Co Si Si Si Co Si Co Co Co Si Si Si Co Si Co Co Co Si Si Si Co Si Co Co Co Si Si Si Co Si Co Co Co Si Si", "substrate_atoms": 40, "positions_from_the_learned_potential_A": [[0.0, 10.89, 6.82], [1.93, 2.72, 7.08], [7.7, 2.72, 9.77], [1.93, 0.0, 9.49], [0.0, 0.0, 12.47], [1.92, 2.72, 12.47], [7.62, 2.6, 15.03], [2.14, 0.16, 15.41], [0.04, 10.24, 17.96], [1.68, 2.62, 17.65], [0.0, 5.44, 6.82], [1.93, 8.17, 7.08], [7.7, 8.16, 9.77], [1.93, 5.45, 9.49], [0.0, 5.44, 12.47], [1.92, 8.17, 12.47], [0.09, 8.32, 15.31], [1.68, 5.39, 15.31], [0.04, 5.28, 18.43], [2.49, 8.16, 18.55], [3.85, 10.89, 6.82], [5.78, 2.72, 7.08], [3.85, 2.72, 9.77], [5.78, 0.0, 9.49], [3.85, 0.0, 12.47], [5.77, 2.72, 12.47], [3.92, 2.89, 15.19], [5.56, 10.87, 15.41], [3.9, 0.51, 18.53], [6.14, 2.52, 17.78], [3.85, 5.44, 6.82], [5.78, 8.17, 7.08], [3.85, 8.16, 9.77], [5.78, 5.45, 9.49], [3.85, 5.44, 12.47], [5.77, 8.17, 12.47], [3.66, 8.16, 15.27], [6.01, 5.61, 15.25], [4.0, 5.0, 17.74], [5.6, 7.82, 17.73], [5.08, 1.3, 31.58], [0.8, 7.08, 31.01], [7.68, 9.21, 31.0], [0.84, 0.39, 30.38], [5.93, 10.47, 30.21], [1.9, 9.0, 29.46], [6.81, 1.73, 29.72], [0.02, 7.52, 28.96], [7.7, 10.26, 28.6], [5.92, 8.88, 28.01], [5.17, 0.15, 28.03], [5.93, 2.27, 27.37], [0.8, 8.62, 27.12], [7.03, 10.82, 26.48], [1.63, 10.82, 26.51], [5.15, 9.34, 25.93], [5.16, 1.17, 25.55], [0.79, 7.06, 24.98], [0.02, 9.23, 24.97], [0.79, 0.46, 24.34], [5.93, 10.43, 24.1], [1.91, 9.01, 23.46], [6.76, 1.76, 23.43], [0.03, 7.52, 22.88], [0.05, 10.24, 22.52], [5.94, 8.87, 22.0], [5.11, 0.2, 21.81], [5.95, 2.26, 21.2], [0.77, 8.63, 21.06], [7.01, 10.87, 20.49], [1.63, 10.79, 20.45], [5.29, 9.3, 19.93], [7.65, 4.93, 31.58], [3.37, 10.71, 31.01], [2.55, 1.95, 31.0], [3.4, 4.02, 30.38], [0.79, 3.21, 30.21], [4.46, 1.74, 29.46], [1.68, 5.36, 29.72], [2.59, 0.26, 28.96], [2.57, 3.01, 28.6], [0.79, 1.62, 28.01], [0.04, 3.78, 28.03], [0.79, 5.9, 27.37], [3.36, 1.36, 27.12], [1.89, 3.56, 26.48], [4.2, 3.56, 26.51], [0.02, 2.08, 25.93], [0.03, 4.8, 25.55], [3.36, 10.69, 24.99], [2.59, 1.98, 24.96], [3.36, 4.09, 24.34], [0.79, 3.17, 24.1], [4.48, 1.76, 23.46], [1.62, 5.38, 23.47], [2.59, 0.25, 22.9], [2.58, 3.02, 22.5], [0.79, 1.64, 21.98], [7.68, 3.82, 21.74], [0.76, 5.92, 21.33], [3.3, 1.36, 21.14], [1.92, 3.56, 20.38], [4.21, 3.48, 20.39], [0.15, 2.06, 19.85], [2.51, 8.56, 31.58], [5.94, 3.45, 31.01], [5.11, 5.58, 31.0], [5.97, 7.65, 30.38], [3.36, 6.84, 30.21], [7.03, 5.37, 29.46], [4.24, 8.99, 29.72], [5.16, 3.89, 28.96], [5.13, 6.63, 28.6], [3.35, 5.25, 28.01], [2.6, 7.41, 28.03], [3.36, 9.53, 27.37], [5.93, 4.99, 27.12], [4.46, 7.19, 26.48], [6.76, 7.19, 26.51], [2.58, 5.71, 25.93], [2.59, 8.43, 25.55], [5.93, 3.44, 24.97], [5.16, 5.6, 24.96], [5.92, 7.72, 24.34], [3.37, 6.8, 24.11], [7.02, 5.36, 23.45], [4.2, 9.02, 23.45], [5.17, 3.87, 22.85], [5.16, 6.6, 22.5], [3.35, 5.24, 22.0], [2.59, 7.46, 21.86], [3.39, 9.53, 21.25], [5.86, 5.0, 21.04], [4.45, 7.17, 20.42], [6.75, 7.22, 20.45], [2.53, 5.79, 19.99]], "relaxed_positions_A": [[0.0, 10.89, 6.82], [1.93, 2.72, 7.08], [7.7, 2.72, 9.77], [1.93, 0.0, 9.49], [0.0, 0.0, 12.47], [1.92, 2.72, 12.47], [7.62, 2.51, 15.14], [2.17, 0.06, 15.3], [0.02, 10.35, 17.89], [1.75, 2.71, 17.71], [0.0, 5.44, 6.82], [1.93, 8.17, 7.08], [7.7, 8.16, 9.77], [1.93, 5.45, 9.49], [0.0, 5.44, 12.47], [1.92, 8.17, 12.47], [0.04, 8.26, 15.18], [1.69, 5.31, 15.24], [0.14, 5.48, 18.26], [2.51, 8.21, 18.44], [3.85, 10.89, 6.82], [5.78, 2.72, 7.08], [3.85, 2.72, 9.77], [5.78, 0.0, 9.49], [3.85, 0.0, 12.47], [5.77, 2.72, 12.47], [3.89, 2.81, 15.19], [5.52, 10.79, 15.31], [3.9, 0.45, 18.42], [6.1, 2.66, 17.92], [3.85, 5.44, 6.82], [5.78, 8.17, 7.08], [3.85, 8.16, 9.77], [5.78, 5.45, 9.49], [3.85, 5.44, 12.47], [5.77, 8.17, 12.47], [3.72, 8.04, 15.22], [6.04, 5.47, 15.21], [4.04, 5.13, 17.78], [5.59, 7.91, 17.71], [5.08, 1.33, 31.56], [0.8, 7.11, 30.99], [7.68, 9.24, 30.98], [0.83, 0.42, 30.36], [5.92, 10.5, 30.19], [1.89, 9.03, 29.44], [6.8, 1.76, 29.7], [0.02, 7.55, 28.94], [7.7, 10.29, 28.58], [5.92, 8.91, 27.99], [5.17, 0.18, 28.01], [5.92, 2.3, 27.35], [0.79, 8.65, 27.1], [7.02, 10.85, 26.46], [1.63, 10.85, 26.49], [5.15, 9.37, 25.91], [5.16, 1.2, 25.53], [0.8, 7.08, 24.96], [0.01, 9.26, 24.94], [0.79, 0.5, 24.32], [5.93, 10.46, 24.06], [1.89, 9.04, 23.41], [6.76, 1.78, 23.4], [0.03, 7.55, 22.86], [0.06, 10.26, 22.49], [5.97, 8.89, 21.97], [5.11, 0.22, 21.81], [5.97, 2.28, 21.15], [0.74, 8.64, 20.99], [7.0, 10.89, 20.48], [1.64, 10.79, 20.39], [5.33, 9.34, 19.91], [7.64, 4.96, 31.56], [3.37, 10.74, 30.99], [2.55, 1.98, 30.98], [3.4, 4.05, 30.36], [0.79, 3.24, 30.19], [4.46, 1.77, 29.44], [1.67, 5.39, 29.7], [2.59, 0.29, 28.94], [2.56, 3.04, 28.58], [0.79, 1.65, 27.99], [0.03, 3.81, 28.01], [0.79, 5.93, 27.35], [3.36, 1.39, 27.1], [1.89, 3.59, 26.46], [4.19, 3.59, 26.49], [0.01, 2.11, 25.91], [0.02, 4.83, 25.53], [3.37, 10.71, 24.96], [2.58, 2.01, 24.93], [3.36, 4.12, 24.32], [0.79, 3.21, 24.06], [4.47, 1.79, 23.42], [1.61, 5.4, 23.44], [2.6, 0.28, 22.88], [2.58, 3.04, 22.47], [0.81, 1.66, 21.95], [7.68, 3.84, 21.73], [0.73, 5.95, 21.29], [3.28, 1.37, 21.1], [1.93, 3.61, 20.35], [4.2, 3.45, 20.34], [0.2, 2.07, 19.83], [2.51, 8.59, 31.56], [5.93, 3.48, 30.99], [5.11, 5.61, 30.98], [5.97, 7.68, 30.36], [3.36, 6.87, 30.19], [7.03, 5.4, 29.44], [4.24, 9.02, 29.7], [5.15, 3.92, 28.94], [5.13, 6.66, 28.58], [3.35, 5.28, 27.99], [2.6, 7.44, 28.01], [3.36, 9.56, 27.35], [5.93, 5.02, 27.1], [4.46, 7.22, 26.46], [6.76, 7.22, 26.49], [2.58, 5.74, 25.91], [2.59, 8.46, 25.53], [5.93, 3.45, 24.94], [5.15, 5.63, 24.93], [5.92, 7.75, 24.31], [3.36, 6.84, 24.06], [7.0, 5.38, 23.4], [4.19, 9.04, 23.42], [5.16, 3.9, 22.82], [5.15, 6.62, 22.46], [3.34, 5.27, 21.94], [2.58, 7.49, 21.83], [3.41, 9.57, 21.2], [5.82, 4.99, 20.97], [4.42, 7.22, 20.37], [6.71, 7.2, 20.43], [2.49, 5.85, 19.96]], "largest_force_eV_per_A": 0.043}, "run_times": ["structure search with the learned potential PET-MAD and D3 (136 atoms): 270 s on 16 vCPUs (AMD EPYC).", "r²SCAN+rVV10 relaxation of a slab in our DFT code, 3 runs (40 to 136 atoms): 103 to 649 s each on 16 vCPUs (AMD EPYC, Intel Xeon).", "r²SCAN+rVV10 single point of a slab in our DFT code, 3 runs (40 to 136 atoms): 72 to 634 s each on 16 vCPUs (AMD EPYC, Intel Xeon)."]}